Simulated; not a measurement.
{"formula": "MgTi2O4", "space_group": "P1", "property": "Bader charges", "method": {"name": "r²SCAN+U (U = 1.4 eV on Ti), with Bader's analysis of the density", "program": "our DFT code", "known_error": "In our tests on over 100 crystals, our DFT code's and VASP's mean charges of an element differed by 0.01 e in the median, and by about 0.3 e at most, in perchlorates, where our DFT code's match a calculation with all the electrons."}, "notes": ["Sites are numbered by element in the order of the structure's list, and are given only where an element's atoms differ by 0.05 e or more.", "A Bader charge is not an oxidation state: in a salt it's usually smaller, and in an alloy it also counts how the atoms share the space.", "Our own script averages the atoms' charges, and gives any maximum of the density on a bond between two like atoms of a non-metal or metalloid to those atoms.", "The remaining notes are on the crystal's structure and ground state.", "r²SCAN+U can choose the wrong magnetic order, or give one to a crystal that really has none.", "A U can give moments to a compound with one d electron that really has none, as it does the metal SrVO₃, and VO₂, whose ions really pair.", "With a U, an order of the d orbitals can distort a crystal far more than it really does."], "values": {"mean_charges_e": {"Mg": 1.75, "Ti": 2.03, "O": -1.45}, "charges_of_unlike_sites_e": {"O1": -1.49, "O2": -1.46, "O3": -1.49, "O4": -1.43, "O5": -1.49, "O6": -1.43, "O7": -1.39, "O8": -1.43}, "mean_basin_volumes_Å3": {"Mg": 4.9, "Ti": 8.5, "O": 14.0}}, "structure": {"cell": {"a": 5.978, "b": 6.022, "c": 6.052, "alpha": 60.43, "beta": 60.41, "gamma": 89.93}, "sites": [["Mg", "1a", 0, 0, 0], ["Mg", "1a", 0.3772, 0.1293, 0.247], ["Ti", "1a", 0.372, 0.6332, 0.7438], ["Ti", "1a", 0.3775, 0.6328, 0.2515], ["Ti", "1a", 0.7534, 0.2597, 0.4931], ["Ti", "1a", 0.8859, 0.6341, 0.7364], ["O", "1a", 0.1169, 0.8628, 0.2843], ["O", "1a", 0.1356, 0.3965, 0.7301], ["O", "1a", 0.1462, 0.8704, 0.7291], ["O", "1a", 0.1522, 0.3976, 0.2297], ["O", "1a", 0.5986, 0.8616, 0.2626], ["O", "1a", 0.6088, 0.3853, 0.7651], ["O", "1a", 0.6186, 0.8668, 0.7636], ["O", "1a", 0.6399, 0.3967, 0.2085]], "relaxed_in": "r²SCAN+U (U = 1.4 eV on Ti)", "starting_structure": "a calculated one from the Materials Project"}, "ground_state": {"method": "r²SCAN+U", "program": "our DFT code", "energy_above_hull_meV_per_atom": 32, "magnetic_order": "antiferromagnetic"}, "notes_on_the_results": {"notes": ["The remaining notes are on the crystal's structure and ground state.", "The crystal's relaxation began in space group R3m with 14 atoms in the primitive cell, and didn't keep that symmetry.", "The crystal lies 32 meV per atom above another structure of this formula, one from the Materials Project in space group P4_1."]}, "run_times": {"this_property": ["Our DFT code, r²SCAN+U single point with Bader charges (28 atoms, 126 k-points, spin-polarised): 2.2 min on 16 vCPUs (AMD EPYC)."]}}